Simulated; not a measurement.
{"formula": "Sr2ZnO3", "space_group": "Pnma", "property": "point defect", "of": {"defect": "interstitial O"}, "method": {"name": "r²SCAN supercell at one k-point, searched from several starting structures in PBEsol, corrected for its size, and set against HSE06's band edges", "program": "VASP 6.6.1, with our DFT code for the band edges and the permittivity, and pydefect 0.10.1 for the correction", "known_error": "This sort of defect wasn't checked systematically, but donors' levels deeper than 0.1 eV were 0.4 eV from measured ones on average, and anion vacancies' 0.6 eV; formation energies were 0.5 eV off for Schottky and Frenkel pairs, nearly all in halides, and a like calculation of neutral oxygen vacancies was 0.8 eV off."}, "notes": ["Charges from +2 to −2 were calculated, in a supercell of 96 atoms whose images lie 10.0 Å apart. There, at one mean-value k-point, away from Γ, VASP relaxed 16 defect structures with PBEsol, and then, with r²SCAN, the best at each charge that the defect held. A relaxation stops, often at its first step in the second functional, once it is predicted to gain under 4 meV more in the first or 8 meV in the second, and that gain is counted. One that runs out of steps may have up to 50 meV left. The size correction (after Kumagai and Oba) uses a static permittivity of 12.6 to 13.7 by axis.", "The remaining notes are on the crystal's structure and ground state.", "The gap in r²SCAN is typically 20 to 30% too narrow, by our tests."], "caution": "Some of these results are doubtful; see the notes after them.", "structure": {"cell": {"a": 7.222, "b": 3.485, "c": 13.917}, "sites": [["Sr", "4c", 0.0912, 0.25, 0.2175], ["Sr", "4c", 0.2196, 0.25, 0.9514], ["Zn", "4c", 0.1121, 0.25, 0.6248], ["O", "4c", 0.0197, 0.25, 0.4], ["O", "4c", 0.1655, 0.25, 0.7667], ["O", "4c", 0.363, 0.25, 0.5711]], "relaxed_in": "r²SCAN", "starting_structure": "a guess, made by putting other elements into another crystal's structure, and relaxing or resizing it with learned potentials"}, "values": {"host_band_gap_eV": 4.3, "stable_charges": [1, 0, -2], "further_charges_may_be_stable": true, "transition_levels": [{"charges": "+1/0", "above_valence_band_eV": 0.65, "below_conduction_band_eV": 3.64}, {"charges": "0/-2", "above_valence_band_eV": 2.76, "below_conduction_band_eV": 1.54}], "formation_energy_with_fermi_level_at_valence_band_top_eV": {"+1": 1.24, "0": 1.9, "-1": 4.74, "-2": 7.42}, "formation_energy_with_fermi_level_in_mid_gap_eV": 1.9, "growth_for_these_energies": {"favours_the_defect": "most", "chemical_potentials_from_elements_at_0_K_eV": {"O": -1.1}, "in_equilibrium_with": ["the phases into which the crystal would decompose, in its place", "O₂ gas at 1000 K and 1 bar"]}, "opposite_growth": {"chemical_potentials_from_elements_at_0_K_eV": {"O": -3.31}, "in_equilibrium_with": ["the phases into which the crystal would decompose, in its place", "solid SrO from the Materials Project", "solid SrZnO₂ from the Materials Project", "solid Sr₄Zn₅₁ from the Materials Project"], "adds_to_formation_energy_eV": 2.21}, "unpaired_electrons": {"+1": 1, "0": 0, "-2": 0}, "capture_of_a_carrier": {"charge_before": -2, "captures": "hole", "zero_phonon_line_eV": 2.67, "relaxation_energy_eV": 1.04, "mean_phonon_energy_meV": 38, "huang_rhys_factor": 27.4, "classical_barrier_to_nonradiative_capture_eV": 0.64, "emission_peak_if_radiative_eV": 1.63, "emission_width_at_300_K_eV": 0.59}}, "ground_state": {"method": "r²SCAN", "program": "our DFT code", "energy_above_hull_meV_per_atom": 6, "magnetic_order": "none"}, "notes_on_the_results": {"notes": ["Aligned by the mean electrostatic potential, HSE06's valence-band top lies 0.79 eV below r²SCAN's, and its conduction-band bottom 0.22 eV above r²SCAN's, whose gap is 3.29 eV with the supercell's settings. Unless it is said below, a deep level stays put while those edges move, so its depth changes by that edge's shift.", "The level (0/−2) takes more than one electron at once, but there the charge −1 lies 0.09 eV higher, so near that a negative U isn't shown.", "At a charge of −2, it has 4 Sr at 2.17 to 2.32 Å and 2 O at 2.62 Å. At a charge of 0, it has 1 O at 1.49 Å. At a charge of +1, with one unpaired electron and 81% of the atoms' spin on four O, it has 1 O at 1.44 Å.", "These energies put the crystal 6 meV per atom above its competing phases of other formulas, which is within the functional's error, so it is taken as level with them, which narrows the chemical potentials' range or fixes them. From its element at 0 K, whatever else that would form, it costs 1.10 eV less.", "At a charge of −2 the defect can capture a hole from the valence-band top, which frees 2.67 eV. The atoms then move, by 4.3 amu^½ Å in mass-weighted distance, and give 1.04 eV to phonons, so the emission peaks at 1.63 eV. Of that relaxation, 0.31 eV is the correction for the cell's size, mostly for the ions' polarisation beyond it. The motion and its forces are only those within the cell. By the forces that set off that motion, the phonons' mean energy is 38 meV, and so the Huang–Rhys factor is 27. That makes the band 0.47 eV wide at half its height in the cold, and 0.59 eV at 300 K. The two states' parabolas cross 0.64 eV up, which is the classical barrier to capture without light. Any error in HSE06's gap passes into these energies. This capture is at the level (−1/−2), 2.67 eV above the valence-band top and 1.62 eV below the conduction-band bottom. That isn't among the levels above, since the state at a charge of −1 misses being stable by 0.09 eV where it comes nearest. In that state, with one unpaired electron and 88% of the atoms' spin on two O, it has 2 O at 2.17 to 2.58 Å and 4 Sr at 2.27 to 2.35 Å. Stiff modes rule the phonons' mean energy, so the Huang–Rhys factor is a lower bound. The hole is taken from its band's edge, though by this method it first traps itself in this crystal, by 0.44 eV, which would lower the zero-phonon line by as much. In our tests in GaN, this method's emission peaks were 0.15 to 0.9 eV too low.", "O₂ is taken as no richer than at 1000 K and 1 bar, and all else is at 0 K. With the Fermi level less than 0.59 eV below the conduction-band bottom its energy is below zero, so it would form until it had pushed the Fermi level back.", "The level (+1/0) lies inside r²SCAN's own valence band, and would leave the gap if it moved with that edge to HSE06's. Each charge's spin was chosen at a k-point that splits degenerate levels, and in PBEsol unless another came close there, so a higher one may be the true one. Only its likeliest places were calculated, so a lower one may have been missed. Only the nearest neighbours are listed, so longer bonds may be left out. HSE06 often makes so wide a gap too narrow, by a few tenths of an eV or, in the widest, by over 2 eV, so levels may lie further from one edge or both than is given, and one just inside the true gap may be missed. The edges' error also passes into the formation energies of charged states, and of those with a shallow or localised carrier."]}, "run_times": {"this_property": ["Our DFT code, r²SCAN single point (24 atoms, 30 k-points): 18 s on 4 vCPUs (AMD EPYC).", "Our DFT code, HSE06 single point (24 atoms, 24 k-points): 64 s on 16 vCPUs (AMD EPYC).", "Our DFT code, r²SCAN single point with band energies (24 atoms, 72 k-points, bands at 4 k-points): 26 s on 4 vCPUs (AMD EPYC).", "Our DFT code, r²SCAN DFPT Γ-point phonons, permittivity and Born charges with their ground state (24 atoms, 30 k-points, further k-points of its own for the field's response): 78 s on 16 vCPUs (AMD EPYC).", "pydefect, finite-size charge corrections, 17 runs: 2 to 3 s each on 4 vCPUs, summing to 48 s.", "Its runs, timed or not, include those on the perfect crystal, and any on an element, but not those behind its hull of competing phases."]}}